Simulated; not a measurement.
{"formula": "GaTe", "space_group": "C2/m", "property": "refractive index and optical absorption", "method": {"name": "r²SCAN+rVV10 by independent particles, moved to HSE06's gap, without excitons, local fields, phonons or spin–orbit coupling", "program": "dft", "known_error": "In our tests on 54 crystals with direct gaps over 1.2 eV, it missed the refractive index measured below the gap by 3% on average, while Abbe numbers were about a quarter too high, and absorption near the edge was often only half the measured."}, "notes": ["Local fields would lower the index and the absorption most for light polarised perpendicular to its layers. In our tests on four layered semiconductors, that index less the one within the layers was 0.2 to 0.6 too high, so a large birefringence may be half the real one, and a small one many times too small or of the wrong sign. If p, d or f levels of Te form a band edge, spin–orbit coupling mixes them, which can shrink the spread between polarisations.", "Coordinates of k are in the reciprocal axes of the conventional cell.", "The remaining notes are on the crystal's structure and ground state.", "A crystal with this formula and space group has been made, but this one began from another, predicted structure, and needn't have the same arrangement of atoms.", "Without spin–orbit coupling, a narrow gap in r²SCAN+rVV10 of a compound of Sb, Te, Hg or Tl can be too wide as well as too narrow."], "caution": "Some of these results are doubtful; see the notes after them.", "values": {"refractive_index_at_long_wavelengths": 2.9, "electronic_permittivity": 8.43, "refractive_index_at_589_nm": 3.3, "refractive_index_at_589_nm_by_polarisation": {"at 46° from c": 3.17, "along b": 3.34, "at 21° from a": 3.4}, "birefringence_at_long_wavelengths": 0.22, "birefringence_at_589_nm": 0.228, "abbe_number": null, "onset_of_direct_absorption_at_1_per_μm_eV": 1.5, "onset_above_band_gap_eV": 0.52, "onset_of_direct_absorption_at_10_per_μm_eV": 2.74, "direct_absorption_at_589_nm_per_μm": 5.4, "efficiency_of_an_ideal_solar_cell_0.5_μm_thick_by_direct_absorption_percent": 17.6}, "measured": ["Measured on GaTe (monoclinic, C2/m): electronic permittivity 6.97 (in the basal plane)."], "structure": {"cell": {"a": 10.175, "b": 4.069, "c": 6.975, "beta": 114.9}, "sites": [["Ga", "4i", 0.129, 0, 0.047], ["Te", "4i", 0.2108, 0, 0.7238]], "relaxed_in": "r²SCAN+rVV10", "starting_structure": "a calculated one from the Alexandria database"}, "ground_state": {"method": "r²SCAN+rVV10", "program": "dft", "energy_above_hull_meV_per_atom": 89, "magnetic_order": "none"}, "notes_on_the_results": {"notes": ["Every transition is moved up by 0.39 eV, which makes the least direct gap 1.48 eV, as in HSE06. The band gap in HSE06 is 0.98 eV, and without phonons nothing is absorbed between the two.", "The transition across r²SCAN+rVV10's least direct gap, at a point near k = (0.7, 0, −0.17), is allowed: its Kane energy 2|p|²/m is 2.51 eV, as a mean over polarisations.", "Some polarisation reaches 1 per μm at 1.48 eV, and at 2.04 eV all of them do, a spread of 0.56 eV. The first polarisation lies nearly perpendicular to the bc plane and the last along b, 90° apart.", "Up to 8 eV, the mean ε₂, smoothed by 0.1 eV, has a peak of 14 at 4.9 eV.", "Light of 589 nm lies above the direct gap, so the index there is the real part of a complex one, which we haven't tested and which can change fast with the wavelength. The mean index rises by 0.2188 from 656 to 486 nm, for an Abbe number of 10.5, which doesn't count, since the crystal absorbs at or near those wavelengths.", "Sunlight (AM1.5G) offers 49.1 mA/cm² above the band gap of 0.98 eV, of which a film 500 nm thick on a mirror, with no reflection at its front, absorbs 28.2 by direct transitions. With only the radiative loss of a perfect absorber with that gap, a film's efficiency would be 17.6%. With so indirect a gap a real film also absorbs with a phonon's help, as silicon does, and could be far more efficient.", "Spin–orbit coupling, which is left out, narrows the least direct gap by 0.09 eV, and may move the onsets by as much.", "The onsets share the error of HSE06's gap. In our tests on 27 semiconductors to which it gave under 1 eV, HSE06 missed the measured gap by 0.2 eV on average.", "The remaining notes are on the crystal's structure and ground state.", "The crystal lies 89 meV per atom above another structure of this formula, a measured one (COD 2107252) in space group C2/m too but with its atoms arranged differently."]}, "run_times": {"this_property": ["HSE06 single point with band energies (4 atoms, 108 k-points, bands at 6 k-points): 16 s on 16 vCPUs (AMD EPYC).", "r²SCAN+rVV10 single point with independent-particle optics (4 atoms, 240 k-points, 53 bands, k·p interpolation between the k-points): 28 s on 4 vCPUs (AMD EPYC).", "r²SCAN+rVV10 single point with independent-particle optics (4 atoms, 240 k-points, 1 k-point for the optics, 8 empty bands): 18 s on 4 vCPUs (AMD EPYC).", "Together these used 7.3 vCPU-minutes."]}}